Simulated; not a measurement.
{"material": "amorphous Si₆₅Al₂₁B₁₄ oxynitride with 53% N", "family": "silicate glasses and oxynitrides", "design": {"base": "Si", "second": "B", "second_percent": 14, "third": "Al", "third_percent": 21, "fourth": null, "fourth_percent": 0, "nitrogen": 53}, "nominal_atomic_percent": {"Al": 8.6, "B": 5.73, "N": 31.3, "O": 27.76, "Si": 26.61}, "method": "One cell of this glass, which learned potentials quenched from the melt and DFT then relaxed. One cell's values scatter about the glass's. Springs kept the hot anions from pairing. So fast a quench leaves more disorder than a real glass has, and the composition may really crystallise or unmix. VASP then calculated the cells in r²SCAN+rVV10 at one k-point, without spin. A cell counts as relaxed if no force is over 0.15 eV/Å. A learned potential proposes how the ions follow a strain or a field, and directions in which it slides are pinned. That can leave one cell's modulus a fifth too high. The moduli are Voigt's averages, an upper bound. Neighbours are counted within 1.32 times the cation's usual distance to its three nearest anions, and their means are over the cations. The mean bond length averages each kind of bond's median. The formation energy is from the elements' crystals and molecules, whose runs had their own cutoff and k-meshes, with no correction. The electrons' responses are plain r²SCAN's. The spectrum is of independent electrons on a finer mesh, with the empty bands raised by HSE06's shift. Tauc's line is fitted where α is 30,000 to 200,000 per cm, and no gap is given where it ends well below the cells' lowest transitions. The index is at 633 nm, from ε∞ in a finite field, with that spectrum's dispersion.", "check_against_measurements": {"summary": "Against measurements on dense films and bulk glasses of oxides and oxynitrides, this method's mean error, and its root-mean-square error in a change, were: density 1% low and 5% (45 cases); Young's modulus 18% low and 21% (29 cases); index 1% high and 3% (34 cases); dielectric constant κ 3% low and 37% (76 cases); Tauc gap 13% low and 23% (31 cases, and 1 with no value). Over amorphous materials of all sorts, they were 1% high and 2% for 50 bond lengths, and 1% high and 13% for 53 coordination numbers. No formation energy or thermal conductivity was compared.", "properties": {"density": {"bar": "met", "least_change_taken_as_resolved": "12%"}, "Young's modulus": {"bar": "missed, with an error in a change of 21% (23% among films), against a bar of 11% and 64% for predicting no change", "least_change_taken_as_resolved": "26%"}, "refractive index": {"bar": "missed, with an error in a change of 4.1% among films, against a bar of 3.5% and 19% for predicting no change", "least_change_taken_as_resolved": "7%"}, "dielectric constant κ": {"bar": "missed, with an error in a change of 37% (45% among films), against a bar of 15% and 90% for predicting no change", "least_change_taken_as_resolved": "45%"}, "Tauc gap": {"bar": "missed, with an error in a change of 23%, against a bar of 9% and 39% for predicting no change", "least_change_taken_as_resolved": "26%"}, "mean bond length": {"bar": "missed, with an error in a change of 2.7% among films, against a bar of 2% and 22% for predicting no change", "least_change_taken_as_resolved": "4%"}, "mean coordination number": {"bar": "missed, with an error in a change of 13% (15% among films), against a bar of 10% and 69% for predicting no change", "least_change_taken_as_resolved": "17%"}}}, "atoms_in_the_cell": {"Al": 8, "B": 5, "N": 31, "O": 27, "Si": 27}, "density_g_per_cm3": 2.778, "youngs_modulus_gpa": 172.942, "mean_coordination": 3.875, "mean_bond_length_angstrom": 1.701, "formation_energy_ev_per_atom": -1.872, "static_dielectric_constant": 6.724, "refractive_index": 1.81, "tauc_gap_ev": 5.046, "bulk_modulus_gpa": 103.481, "shear_modulus_gpa": 70.793, "electronic_dielectric_constant": 3.204, "hse06_gap_between_levels_at_gamma_ev": 4.786, "failures": [], "structure_from_the_learned_potential": {"cubic_cell_side_angstrom": 10.436, "positions_angstrom": {"Al": [[1.76, 9.76, 6.917], [8.251, 4.26, 7.459], [10.098, 1.186, 5.319], [3.175, 5.525, 0.303], [7.675, 0.653, 3.416], [0.772, 2.116, 0.96], [2.912, 0.813, 8.841], [4.886, 7.208, 1.277]], "B": [[0.057, 8.617, 5.811], [6.066, 0.975, 9.254], [7.579, 3.034, 9.718], [10.41, 4.67, 5.465], [4.502, 10.304, 2.808]], "N": [[0.273, 4.029, 4.168], [4.762, 1.471, 9.153], [9.781, 3.242, 1.418], [1.104, 6.939, 2.646], [2.912, 10.213, 5.511], [4.825, 1.933, 5.763], [3.562, 4.253, 9.451], [6.676, 7.871, 1.138], [5.49, 9.826, 6.613], [7.304, 7.72, 6.1], [3.273, 0.596, 2.809], [1.862, 2.776, 2.302], [3.589, 7.282, 10.414], [9.171, 9.551, 9.859], [3.356, 9.361, 8.393], [4.561, 2.787, 1.215], [7.324, 1.741, 9.123], [7.657, 0.153, 1.589], [0.959, 8.091, 6.753], [0.281, 0.324, 0.836], [7.743, 9.629, 4.54], [8.735, 3.806, 9.228], [2.704, 6.547, 7.898], [9.147, 5.953, 1.086], [9.326, 8.494, 2.079], [7.992, 10.184, 7.368], [7.625, 6.676, 3.497], [9.855, 7.878, 4.73], [7.093, 3.73, 0.506], [2.53, 1.761, 0.026], [6.26, 9.853, 9.457]], "O": [[0.064, 10.005, 5.93], [6.752, 1.933, 4.116], [5.879, 4.594, 2.885], [9.204, 4.642, 6.066], [4.862, 5.418, 0.945], [8.261, 4.113, 3.353], [1.219, 8.381, 9.759], [1.221, 9.432, 3.43], [5.011, 9.93, 1.577], [1.143, 0.171, 8.5], [9.226, 1.66, 3.738], [3.984, 4.287, 6.805], [7.265, 2.661, 6.757], [2.682, 1.972, 7.46], [2.78, 5.025, 3.17], [1.017, 5.293, 6.147], [2.707, 3.252, 4.988], [5.143, 10.12, 3.99], [6.445, 4.397, 5.219], [1.146, 1.398, 4.496], [2.65, 6.944, 5.018], [3.951, 7.36, 2.769], [9.544, 1.846, 6.865], [7.873, 7.687, 8.637], [5.418, 7.54, 8.021], [6.955, 5.392, 7.681], [1.415, 5.324, 0.485]], "Si": [[9.191, 9.978, 1.104], [8.77, 4.292, 0.478], [6.449, 9.565, 0.913], [3.501, 5.092, 8.064], [2.703, 7.902, 9.18], [6.893, 6.955, 7.554], [4.535, 0.222, 5.464], [2.705, 6.617, 3.43], [0.389, 6.083, 1.401], [2.114, 0.214, 4.058], [8.139, 1.448, 7.57], [3.973, 2.701, 10.022], [8.136, 7.892, 4.623], [1.795, 6.691, 6.398], [7.073, 5.042, 3.846], [1.906, 3.716, 3.686], [7.089, 9.446, 6.096], [7.92, 9.285, 8.824], [0.163, 8.253, 3.226], [0.433, 9.832, 9.775], [3.16, 1.91, 1.734], [5.027, 9.124, 8.107], [5.674, 4.049, 1.404], [9.556, 3.228, 3.137], [3.461, 2.78, 6.307], [8.108, 7.225, 1.87], [6.275, 2.759, 5.384]]}}, "structure_relaxed_by_dft": {"cubic_cell_side_angstrom": 10.423, "positions_angstrom": {"Al": [[1.744, 9.747, 6.907], [8.237, 4.248, 7.442], [10.098, 1.198, 5.319], [3.179, 5.518, 0.307], [7.667, 0.643, 3.416], [0.779, 2.114, 0.952], [2.899, 0.811, 8.828], [4.882, 7.204, 1.28]], "B": [[0.042, 8.608, 5.815], [6.061, 0.967, 9.243], [7.565, 3.026, 9.706], [10.395, 4.67, 5.456], [4.49, 10.287, 2.798]], "N": [[0.273, 4.036, 4.158], [4.761, 1.461, 9.136], [9.789, 3.249, 1.408], [1.112, 6.943, 2.64], [2.903, 10.185, 5.501], [4.815, 1.927, 5.748], [3.571, 4.257, 9.439], [6.667, 7.864, 1.134], [5.48, 9.811, 6.608], [7.29, 7.699, 6.094], [3.266, 0.593, 2.801], [1.865, 2.783, 2.301], [3.59, 7.274, 10.404], [9.158, 9.542, 9.845], [3.351, 9.355, 8.395], [4.565, 2.769, 1.206], [7.315, 1.732, 9.116], [7.645, 0.159, 1.588], [0.937, 8.079, 6.763], [0.278, 0.329, 0.836], [7.732, 9.607, 4.536], [8.721, 3.799, 9.206], [2.7, 6.547, 7.892], [9.136, 5.954, 1.076], [9.313, 8.484, 2.077], [7.982, 10.165, 7.362], [7.613, 6.662, 3.487], [9.843, 7.862, 4.729], [7.092, 3.725, 0.513], [2.517, 1.771, 0.019], [6.252, 9.828, 9.45]], "O": [[0.065, 10.002, 5.917], [6.75, 1.923, 4.114], [5.863, 4.563, 2.899], [9.183, 4.643, 6.051], [4.869, 5.411, 0.948], [8.251, 4.106, 3.325], [1.21, 8.368, 9.754], [1.196, 9.444, 3.42], [4.996, 9.912, 1.562], [1.134, 0.17, 8.488], [9.221, 1.656, 3.735], [4.001, 4.284, 6.801], [7.259, 2.645, 6.748], [2.679, 1.973, 7.451], [2.784, 5.029, 3.17], [1.014, 5.28, 6.156], [2.705, 3.266, 4.99], [5.137, 10.106, 3.981], [6.448, 4.391, 5.222], [1.153, 1.417, 4.49], [2.627, 6.952, 5.016], [3.962, 7.364, 2.778], [9.541, 1.849, 6.867], [7.868, 7.66, 8.622], [5.41, 7.533, 8.008], [6.929, 5.365, 7.679], [1.422, 5.329, 0.476]], "Si": [[9.18, 9.967, 1.106], [8.771, 4.292, 0.469], [6.442, 9.555, 0.909], [3.508, 5.097, 8.053], [2.696, 7.895, 9.175], [6.877, 6.93, 7.545], [4.527, 0.213, 5.457], [2.705, 6.623, 3.428], [0.394, 6.1, 1.384], [2.108, 0.219, 4.051], [8.139, 1.435, 7.575], [3.975, 2.698, 9.997], [8.124, 7.874, 4.618], [1.78, 6.685, 6.4], [7.067, 5.031, 3.841], [1.908, 3.719, 3.684], [7.075, 9.426, 6.09], [7.911, 9.258, 8.813], [0.158, 8.244, 3.226], [0.431, 9.826, 9.769], [3.155, 1.912, 1.725], [5.02, 9.116, 8.109], [5.672, 4.037, 1.408], [9.551, 3.224, 3.122], [3.463, 2.782, 6.3], [8.095, 7.215, 1.864], [6.268, 2.753, 5.379]]}}, "run_times": ["melt and quench on the learned potential PET-MAD-S 1.6 (with VASP's single points, to correct its pressure), 6 runs (98 to 103 atoms): 6,267 to 7,781 s each on 4 vCPUs (AMD EPYC).", "r²SCAN+rVV10 relaxation in VASP, 6 runs (98 to 103 atoms): 203 to 664 s each on 16 vCPUs (AMD EPYC, Intel Xeon).", "r²SCAN response to a field in VASP, 4 runs (98 to 100 atoms): 437 to 1,081 s each on 16 vCPUs (AMD EPYC, Intel Xeon).", "r²SCAN+rVV10 force constants in VASP, 4 runs (98 to 100 atoms): 645 to 1,081 s each on 16 vCPUs (AMD EPYC).", "r²SCAN+rVV10 elastic constants in VASP, 6 runs (98 to 103 atoms): 581 to 1,030 s each on 16 vCPUs (AMD EPYC, Intel Xeon).", "HSE06 levels in VASP, 4 runs (98 to 100 atoms): 125 to 194 s each on 16 vCPUs (AMD EPYC).", "r²SCAN optical spectrum in VASP, 4 runs (98 to 100 atoms): 457 to 565 s each on 16 vCPUs (AMD EPYC)."]}